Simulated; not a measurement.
{"reaction": "[Cr(H₂O)₆]³⁺ + HO₂⁻ ⇌ [Cr(HO₂)(H₂O)₅]²⁺ + H₂O", "what": "Binding of HO₂⁻, to give Cr(III) with 1 × peroxide, at a net charge of +2", "ligand": {"name": "peroxide", "as_a_neutral_molecule": "H₂O₂", "SMILES_without_its_movable_protons,_and_with_its_donors_numbered": "[O-:1][O-:2]"}, "about": "An equilibrium in water at 25 °C and infinite dilution, of the sort that decides what wet etches, cleans and polishes dissolve and keep in solution. A complex here has one central atom, and is given in its lowest form found, with whatever number of bound waters that has. Ions and ligands are crossed to fill series, so many of these species would really precipitate, polymerise or react further, or form too slowly to be seen, and none of that is considered.", "series": ["Binding of HO₂⁻, to give M(III) with 1 × peroxide, at a net charge of +2", "Binding of L, with a charge of −1, to give Cr(III) with 1 × L, at a net charge of +2", "Binding of HO₂⁻, to give Cr(III) with n × peroxide, at a net charge of +3 − n"], "method": {"solvent": "There are two models of the water, both inside a continuum. The fuller one gives each solute 12 explicit outer waters, beyond any that are bound to its centre. The other has no outer waters. The continuum has no hydrogen bonds, and hydrates small or highly charged ions too weakly, so without outer waters a reaction that neutralises charge is often too favourable by many powers of ten.", "structures": "The learned potential OrbMol-v2, with a cheap continuum and corrections from DFT, searched the number of bound waters, the donors, the protons' places, the shape and the conformation. The lowest forms were then relaxed in B3LYP-D4 by PySCF, in C-PCM water with SMD's radii, with def2-SVP on H to F, def2-TZVP on heavier atoms (less the main groups' f functions), and diffuse functions on N, chalcogens and halogens. They were ranked by their free energy in ωB97M-V, the main method, less 8 kJ/mol for each bound water, which is our estimate of its gain from outer waters. The lowest was given outer waters, as were any close second and any likely form with one or two more bound waters, which may last only among outer ones. The lowest of those was then taken, by that method and the potential's vibrations, or by DFT's own where those were in doubt. It's used in every method. The model with no outer waters uses the form from which that cluster was begun, which needn't be its own lowest. Except under its clusters, a species is described below as it is with no outer waters.", "outer_waters": "The learned potential searched about 250 arrangements of the outer waters on that form, and B3LYP-D4 relaxed the whole of the likeliest cluster in which the solute keeps its protons and ligands. Its vibrations are from one-sided differences of DFT's forces, less the potential's estimate of their anharmonic error. A solute X has the chemical potential of X(H₂O)₁₂, less that of (H₂O)₁₂ at a twelfth of the liquid's concentration. One minimum so stands for the liquid's many arrangements. Bound waters may come off as it relaxes, which leaves more than 12 outer ones, and those further ones are subtracted at water's own chemical potential. The solute's conformation isn't searched again among the waters, so it may keep an inner hydrogen bond that they would really open. A free ligand, or an ion with only water's ligands, usually has the mean of two or three independent searches. Any CCSD(T) value with outer waters is ωB97M-V's, plus what CCSD(T) changes in the reaction without them, in which each proton is for this counted as H₃O⁺ less H₂O. There is none if a species has another form among the waters.", "free_energies": "All methods share the terms for nuclear motion: a rigid rotor with B3LYP-D4's unscaled harmonic vibrations, from differences of its forces, with Grimme's free-rotor entropy for modes under about 100 cm⁻¹. Small imaginary wavenumbers, which waters' nearly free turns often give, count as real. The terms include the spin's multiplicity and the symmetry number, which for a complex and its clusters is that of its donors on the nearest ideal polyhedron, halved if it's chiral and its ligand isn't. A linear complex has the whole molecule's, if that is larger. Other forms, conformers and orbital degeneracy aren't counted. Solutes are at 1 mol/L, and water is the pure liquid.", "energies": "Final energies are single points by PySCF, in the def2-TZVPD basis with density fitting, in SMD's continuum of water at 25 °C, with SMD18's radii for Br and I and at least 2 Å for each metal. Elements past Kr have def2's scalar-relativistic core potentials, and there is no other relativity, no spin–orbit coupling and no counterpoise correction. The second continuum is C-PCM, with 1.2 times the van der Waals radii (1.32 Å for H, and at least 2.4 Å for metals) and no surface tensions. The values in a vacuum are on the same structures. There most ions with two or more negative charges don't bind their last electrons, which only the basis holds in. Open shells are unrestricted. Several fillings of the centre's open shell were tried where its levels lie close.", "water": "With outer waters, a water molecule's chemical potential is the step from (H₂O)₁₂ to (H₂O)₁₃, by the means of about 16 searches of each. Without them, it's that of one molecule in the continuum, at 55.34 mol/L.", "properties": "Charges, spins and Wiberg's bond orders are of ωB97M-V's orbitals in SMD, in intrinsic atomic orbitals that are built on the free atoms' Hartree–Fock orbitals. The frontier levels are that calculation's too, where the lowest empty one is often a diffuse state, and the dipole is about the centre of mass.", "tests": "Of 464 species that were searched again with twice the starts, 13 came out over 14 kJ/mol lower with outer waters, which is 2.5 powers of ten in a constant, and 13 as much higher. The largest fall was 25 kJ/mol. Of 925 searches of outer waters on ions that had several, 1 ended over 25 kJ/mol above their middle one, or the lower of two. Such a stray is left out, but wouldn't be noticed in a complex with a ligand, which nearly always has only one. In 189 reactions with no outer waters, ωB97M-V/def2-QZVPPD was 2.9 kJ/mol from the main method on average (4.2% of their free energies' mean size). In 189 reactions with no outer waters, ωB97M-V by Psi4 was 0.9 kJ/mol from the main method on average (1.3% of their free energies' mean size).", "runs": "The runs below include those on rival forms, whose warnings needn't apply to the forms that are used."}, "results": [{"model": "with 12 outer waters", "equation": "[Cr(H₂O)₆]³⁺ + HO₂⁻ ⇌ [Cr(HO₂)(H₂O)₅]²⁺ + H₂O", "known_error": "Against 553 binding constants that were measured, or follow from measured constants, ωB97M-V's values with 12 outer waters were 2.5 powers of ten off on average (50% of their mean size), with a mean error of +1.8. The other methods' average misses were: PBE0-D3(BJ) 3.3, r²SCAN-D4 2.9, CCSD(T) 2.5 (on 131). Between like-charged cases that differ only in the ion or the ligand, the 2741 changes were off by 67% of their measured mean size, and 92% of the 1754 of a power of ten or more had the right sign. Within one oxidation state, the 2708 changes were off by 67% of their measured mean size, and 92% of the 1736 of a power of ten or more had the right sign. The check of ωB97M-V, whose marks were 2 powers of ten, 50% and 85%, was missed. For the 172 with a ligand that we class, like this one, as binding by two donors, the mean error was +2.3, with a standard deviation of 1.8. For the 51 with this case's charges, the mean error was +0.3, with a standard deviation of 2.1. For the 16 with this ion, the mean error was +0.8, with a standard deviation of 3.0. Too few have this ligand to give an error for those.", "scatter": "Independent searches of one solute's outer waters scatter by about 6 kJ/mol, which here is a standard deviation of about 1.3 in the value.", "log₁₀ K of binding": {"ωB97M-V": 8.4, "PBE0-D3(BJ)": 7.7, "r²SCAN-D4": 7.7}, "agreement": "The 3 methods agree in sign, and span 0.7, or 8% of ωB97M-V's value. They share the structures and the model of the water, whose errors aren't in that spread."}, {"model": "with no outer waters", "equation": "[Cr(H₂O)₆]³⁺ + HO₂⁻ ⇌ [Cr(HO₂)(H₂O)₅]²⁺ + H₂O", "known_error": "Against 553 binding constants that were measured, or follow from measured constants, ωB97M-V's values with no outer waters were 9.3 powers of ten off on average (185% of their mean size), with a mean error of +9.3. The other methods' average misses were: PBE0-D3(BJ) 10.0, r²SCAN-D4 10.1, LC-ωPBE-D3(BJ) 10.4, CCSD(T) 9.1 (on 188). Between like-charged cases that differ only in the ion or the ligand, the 2741 changes were off by 121% of their measured mean size, and 93% of the 1754 of a power of ten or more had the right sign. Within one oxidation state, the 2708 changes were off by 120% of their measured mean size, and 93% of the 1736 of a power of ten or more had the right sign. The check of ωB97M-V, whose marks were 2 powers of ten, 50% and 85%, was missed. For the 172 with a ligand that we class, like this one, as binding by two donors, the mean error was +9.8, with a standard deviation of 4.6. For the 51 with this case's charges, the mean error was +10.5, with a standard deviation of 5.4. For the 16 with this ion, the mean error was +14.1, with a standard deviation of 9.2. Too few have this ligand to give an error for those.", "log₁₀ K of binding": {"ωB97M-V": 22.7, "PBE0-D3(BJ)": 23.8, "r²SCAN-D4": 25.6, "LC-ωPBE-D3(BJ)": 22.8}, "agreement": "The 4 methods agree in sign, and span 2.9, or 13% of ωB97M-V's value. They share the structures and the model of the water, whose errors aren't in that spread.", "in_another_continuum": {"ωB97M-V in C-PCM": 34.1}}], "free_energy's_parts_kJ_per_mol": {"ωB97M-V energy in a vacuum": -1466.3, "ωB97M-V SMD solvation": 1325.2, "B3LYP-D4 nuclear motion, with spin and symmetry": 11.6, "total with no outer waters": -129.5, "ωB97M-V change to the model with outer waters": 81.7, "total with 12 outer waters": -47.8}, "species": [{"species": "[Cr(H₂O)₆]³⁺", "spin": "quartet", "spins_tried": ["quartet"], "ωB97M-V_⟨S²⟩": 3.763, "coordination_number": 6, "shape": "octahedral", "bonds_to_the_centre": [{"donor": "H₂O", "B3LYP-D4_lengths_Å": [1.988, 1.991, 1.991, 1.993, 1.995, 1.996], "ωB97M-V_bond_orders": [0.37, 0.37, 0.37, 0.37, 0.36, 0.36]}], "ωB97M-V_charges_e": {"Cr": 1.64, "H₂O, on average": 0.23}, "ωB97M-V_spin_on_the_centre": 2.94, "most_positive_proton": {"on": "O", "ωB97M-V_charge_e": 0.457, "B3LYP-D4_bond_length_Å": 0.974}, "ωB97M-V_levels_eV": {"highest filled": -12.449, "lowest empty": -0.584}, "ωB97M-V_dipole_D": 4.31, "ωB97M-V_SMD_solvation_energy_kJ_per_mol": -1988.0, "B3LYP-D4_zero_point_energy_kJ_per_mol": 400.4, "symmetry_number": 24, "searched": {"relaxations by the learned potential": 264, "constitutions ranked by DFT": 5, "forms that DFT began to relax": 3}, "its_clusters_with_outer_waters": [{"hydrogen_bonds_given_to_the_outer_waters": 12, "hydrogen_bonds_taken_from_them": 3, "ωB97M-V_charge_on_them_e": 1.01, "B3LYP-D4_bonds_to_the_centre_Å": {"H₂O": [1.98, 1.987, 1.99, 2.017, 2.017, 2.024]}, "ωB97M-V_chemical_potential_less_that_with_no_outer_waters_kJ_per_mol": -96.3}, {"hydrogen_bonds_given_to_the_outer_waters": 12, "hydrogen_bonds_taken_from_them": 2, "ωB97M-V_charge_on_them_e": 1.02, "B3LYP-D4_bonds_to_the_centre_Å": {"H₂O": [1.986, 1.995, 1.997, 2.0, 2.007, 2.009]}, "ωB97M-V_chemical_potential_less_that_with_no_outer_waters_kJ_per_mol": -104.4}, {"hydrogen_bonds_given_to_the_outer_waters": 12, "hydrogen_bonds_taken_from_them": 2, "ωB97M-V_charge_on_them_e": 1.03, "B3LYP-D4_bonds_to_the_centre_Å": {"H₂O": [1.986, 1.988, 1.999, 2.001, 2.006, 2.012]}, "ωB97M-V_chemical_potential_less_that_with_no_outer_waters_kJ_per_mol": -103.5}]}, {"species": "HO₂⁻", "spin": "singlet", "the_ligands'_movable_protons_are_on": {"O": 1}, "most_positive_proton": {"on": "O", "ωB97M-V_charge_e": 0.394, "B3LYP-D4_bond_length_Å": 0.971}, "ωB97M-V_most_negative_donor's_charge_e": -0.85, "ωB97M-V_levels_eV": {"highest filled": -8.121, "lowest empty": 1.699}, "ωB97M-V_dipole_D": 3.72, "ωB97M-V_SMD_solvation_energy_kJ_per_mol": -365.7, "B3LYP-D4_zero_point_energy_kJ_per_mol": 34.9, "symmetry_number": 1, "searched": {"relaxations by the learned potential": 88, "constitutions ranked by DFT": 1, "forms that DFT began to relax": 3}, "its_clusters_with_outer_waters": [{"hydrogen_bonds_given_to_the_outer_waters": 1, "hydrogen_bonds_taken_from_them": 5, "ωB97M-V_charge_on_them_e": -0.4, "ωB97M-V_chemical_potential_less_that_with_no_outer_waters_kJ_per_mol": -34.4}, {"hydrogen_bonds_given_to_the_outer_waters": 1, "hydrogen_bonds_taken_from_them": 5, "ωB97M-V_charge_on_them_e": -0.4, "ωB97M-V_chemical_potential_less_that_with_no_outer_waters_kJ_per_mol": -32.3}, {"hydrogen_bonds_given_to_the_outer_waters": 1, "hydrogen_bonds_taken_from_them": 4, "ωB97M-V_charge_on_them_e": -0.36, "ωB97M-V_chemical_potential_less_that_with_no_outer_waters_kJ_per_mol": -36.6}]}, {"species": "[Cr(HO₂)(H₂O)₅]²⁺", "spin": "quartet", "spins_tried": ["quartet"], "ωB97M-V_⟨S²⟩": 3.773, "coordination_number": 6, "shape": "octahedral", "opposite_each_other": ["H₂O and H₂O", "H₂O and H₂O", "H₂O and O of HO₂"], "bonds_to_the_centre": [{"donor": "O of HO₂", "B3LYP-D4_lengths_Å": [1.883], "ωB97M-V_bond_orders": [0.66]}, {"donor": "H₂O", "B3LYP-D4_lengths_Å": [2.01, 2.016, 2.025, 2.025, 2.064], "ωB97M-V_bond_orders": [0.35, 0.34, 0.33, 0.32, 0.27]}], "ωB97M-V_charges_e": {"Cr": 1.56, "HO₂": -0.5, "H₂O, on average": 0.19}, "ωB97M-V_spin_on_the_centre": 2.94, "the_ligands'_movable_protons_are_on": {"O": 1}, "most_positive_proton": {"on": "O", "ωB97M-V_charge_e": 0.45, "B3LYP-D4_bond_length_Å": 0.973}, "ωB97M-V_levels_eV": {"highest filled": -10.262, "lowest empty": 0.041}, "ωB97M-V_dipole_D": 12.33, "ωB97M-V_SMD_solvation_energy_kJ_per_mol": -997.6, "B3LYP-D4_zero_point_energy_kJ_per_mol": 377.6, "symmetry_number": 4, "searched": {"relaxations by the learned potential": 396, "constitutions ranked by DFT": 30, "forms that DFT began to relax": 5}, "B3LYP-D4_harmonic_wavenumbers_cm⁻¹": "61 72 127 134 148 151 160 170 180 186 190 200 210 223 280 299 368 374 392 405 428 438 454 478 493 497 544 662 681 707 718 734 798 936 1328 1563 1579 1584 1585 1587 3497 3704 3714 3718 3720 3728 3756 3788 3793 3795 3800", "B3LYP-D4_atoms_Å": "Cr 0.000 0.000 0.000; O -0.849 -2.238 -1.447; O -0.701 -0.810 -1.548; O -0.407 -1.640 1.089; O 0.348 1.672 -1.088; O -1.812 0.789 0.442; O 1.861 -0.630 -0.454; O 0.724 0.931 1.694; H -0.055 -2.576 -1.901; H 0.303 -1.991 1.655; H -0.629 -2.342 0.433; H -0.001 2.513 -0.743; H 1.266 1.840 -1.367; H -2.018 0.913 1.386; H -2.579 0.341 0.045; H 1.929 -1.424 -1.013; H 2.484 -0.753 0.284; H 1.477 1.539 1.593; H 0.917 0.380 2.472", "its_clusters_with_outer_waters": [{"hydrogen_bonds_given_to_the_outer_waters": 10, "hydrogen_bonds_taken_from_them": 2, "ωB97M-V_charge_on_them_e": 0.78, "B3LYP-D4_bonds_to_the_centre_Å": {"O of HO₂": [1.908], "H₂O": [2.01, 2.012, 2.016, 2.038, 2.043]}, "ωB97M-V_chemical_potential_less_that_with_no_outer_waters_kJ_per_mol": -63.1}], "the_first_cluster's_B3LYP-D4_atoms_Å": "Cr 0.000 0.000 0.000; O -1.711 -0.906 -2.083; O -0.534 -0.110 -1.829; O -1.631 -1.003 0.628; O 1.591 1.033 -0.663; O -1.088 1.712 0.246; O 1.057 -1.697 -0.218; O 0.667 0.235 1.911; H -1.333 -1.820 -2.181; H -1.543 -1.708 1.324; H -2.103 -1.369 -0.144; H 1.521 2.013 -0.510; H 2.482 0.729 -0.311; H -1.530 1.768 1.148; H -1.849 1.701 -0.394; H 0.644 -2.284 -0.906; H 1.170 -2.266 0.593; H 1.528 -0.191 2.164; H 0.040 0.074 2.664; O -4.672 0.947 1.082; H -4.258 0.997 0.190; H -4.907 0.014 1.201; O -1.152 -0.148 3.851; H -1.746 0.558 3.476; H -0.936 0.118 4.758; O 1.307 -3.182 2.007; H 0.398 -3.108 2.386; H 1.497 -4.129 1.922; O -2.481 1.732 2.498; H -3.335 1.447 2.081; H -2.645 2.617 2.904; O -3.273 1.262 -1.291; H -3.612 1.821 -2.007; H -2.956 0.438 -1.717; O -0.368 -3.230 -1.902; H -0.018 -3.806 -2.599; H -0.783 -3.821 -1.220; O 3.908 0.217 0.312; H 3.665 -0.322 1.101; H 4.361 -0.394 -0.289; O 0.922 3.604 -0.236; H 0.072 3.191 0.029; H 1.275 4.001 0.575; O 2.930 -1.077 2.531; H 3.311 -1.003 3.419; H 2.493 -1.960 2.480; O -2.931 4.205 3.599; H -2.885 4.220 4.568; H -2.280 4.867 3.315; O -1.414 -4.613 0.177; H -2.378 -4.721 0.144; H -1.258 -4.029 0.938; O -1.263 -2.600 2.737; H -1.271 -1.791 3.308; H -1.943 -3.192 3.095"}], "run_times": ["a search by a learned potential (OrbMol-v2, with a cheap continuum), with single points by B3LYP-D4 in C-PCM water in PySCF, 4 runs (3 to 19 atoms): 18 to 192 s each on 8 vCPUs (AMD EPYC, Intel Xeon).", "relaxation of the likeliest forms by B3LYP-D4 in C-PCM water, in PySCF, 2 runs (19 atoms): 407 to 904 s each on 8 vCPUs (AMD EPYC).", "a search by a learned potential (OrbMol-v2, with a cheap continuum), with single points and forces by B3LYP-D4 in C-PCM water in PySCF, 3 runs (19 to 22 atoms): 285 to 519 s each on 8 vCPUs (AMD EPYC).", "relaxation of the likeliest forms by B3LYP-D4 in C-PCM water, in PySCF, 2 runs (3 atoms): 17 to 31 s each on 4 vCPUs (AMD EPYC).", "vibrations by B3LYP-D4 in C-PCM water, in PySCF, 2 runs (3 atoms): 5 to 7 s each on 4 vCPUs (AMD EPYC).", "def2-TZVPD single points in PySCF, in four functionals in SMD water, and in ωB97M-V also in C-PCM and a vacuum, 9 runs (3 to 19 atoms): 11 to 787 s each on 4 vCPUs (AMD EPYC, Intel Xeon).", "vibrations by B3LYP-D4 in C-PCM water, in PySCF, 2 runs (19 atoms): 349 to 466 s each on 16 vCPUs (AMD EPYC).", "a search of outer waters by a learned potential (OrbMol-v2, with a cheap continuum), 7 runs (39 to 55 atoms): 526 to 1,019 s each on 32 vCPUs (AMD EPYC, Intel Xeon).", "relaxation with outer waters by B3LYP-D4 in C-PCM water, in PySCF, 7 runs (39 to 55 atoms): 289 to 1,784 s each on 16 vCPUs (AMD EPYC, Intel Xeon).", "vibrations with outer waters by B3LYP-D4 in C-PCM water, in PySCF, 15 runs (39 to 55 atoms): 663 to 2,544 s each on 32 vCPUs (AMD EPYC, Intel Xeon).", "def2-TZVPD single points in PySCF, in three functionals in SMD water, 4 runs (55 atoms): 1,394 to 2,139 s each on 16 vCPUs (AMD EPYC, Intel Xeon).", "def2-TZVPD single points in PySCF, in three functionals in SMD water, 3 runs (39 atoms): 1,070 to 1,214 s each on 8 vCPUs (AMD EPYC)."]}